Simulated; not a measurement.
{"formula": "Ir2CoGa", "space_group": "P4/mmm", "property": "magnetocrystalline anisotropy and orbital moments", "method": {"name": "r²SCAN with spin–orbit coupling, in the projected form, by second variation, summed by tetrahedra", "program": "dft", "known_error": "On 20 ferromagnetic metals in our tests, given their measured structures and orders, it had the measured easy direction for 16 and the anisotropy constant within a factor of two for 10, but another order can reverse its sign. r²SCAN has no unique form for spins that can tilt. On 60 random magnets with small cells, in the DFT code but with smearing, older PAW data and coarser k-meshes, the spin–orbit part in its multicollinear form, which we trust less, differed from the projected form's by a median of 21%, and had the other sign for 6. In the projected form, second variation came within 10% of self-consistent runs for 56 of the 58 of those that had both."}, "notes": ["The anisotropy field is 2K/M, the magnetic hardness is √(K/μ₀M²), and the bound on the energy product is for a coercivity as large as that field.", "With so heavy an element, second variation can be a third off a self-consistent result.", "The anisotropy is for 0 K, and includes the dipolar energy. We haven't tested the orbital moments against measurements.", "The remaining notes are on the crystal's structure and ground state.", "r²SCAN puts the magnetic metals Cr, Fe and Co too low in energy beside many of their compounds, so one that has been made can seem unstable, most of all where that element is among its competing phases.", "r²SCAN can give a metal moments that are too large, or that the real one lacks, and can choose the wrong order."], "caution": "The crystal's structure or ground state is in some doubt; see the notes after the results.", "structure": {"cell": {"a": 2.987, "c": 6.005}, "sites": [["Ir", "2g", 0, 0, 0.2498], ["Co", "1c", 0.5, 0.5, 0], ["Ga", "1d", 0.5, 0.5, 0.5]], "relaxed_in": "r²SCAN", "starting_structure": "a calculated one from the Alexandria database"}, "values": {"anisotropy_constant_MJ_per_m3": 5.3, "anisotropy_energy_meV_per_magnetic_atom": 1.8, "easy_axis": "c", "direction_is_clear_of_the_k_point_error": true, "anisotropy_field_T": 20, "magnetic_hardness_parameter": 3.97, "bound_on_the_energy_product_kJ_per_m3": 84, "spin_magnetisation_T": 0.65, "orbital_moments_μB": {"spins along c": {"Ir": 0.045, "Co": 0.064}, "spins along [110]": {"Ir": 0.042, "Co": 0.112}}}, "ground_state": {"method": "r²SCAN", "program": "dft", "energy_above_hull_meV_per_atom": 74, "magnetic_order": "ferromagnetic"}, "notes_on_the_results": {"notes": ["Spin–orbit coupling is added to the collinear state by second variation. In r²SCAN the spin moments within atomic spheres are Ir 0.40, Co 2.25 μB. The magnetic atoms are taken to be those of Co.", "The easy axis is c. Spins at right angles to it, along [110], cost 1.77 meV per magnetic atom more, so K = 5.30 MJ/m³, to within about 0.21 from the k-points and how they are summed.", "In meV per magnetic atom, the energy along [110] less that along c is made of +1.68 from spin–orbit coupling in second variation with smearing, +0.12 from removing the smearing and −0.03 from the dipolar fields between the atoms (without a sample's shape). Half the change in each element's spin–orbit energy is Ir +3.17, Co −1.03, Ga −0.01. That splits what two elements cause together equally between them, and would add up to the first part if second order were exact.", "Orbital moments are means over a site's atoms, projected on orthogonalised (Löwdin) atomic orbitals, in second variation, and positive where parallel to the atom's spin.", "The dipolar part is summed over the spin density of the run without spin–orbit coupling. It leaves out each atom's field on itself, taking an atom to be all the points that lie nearest to it.", "In its projected form, r²SCAN sees the spin density only along the direction that is being tested, so a tilt of the spins away from that direction has no exchange field.", "By the DFT code's own check, the state without spin–orbit coupling may be unstable. No lower one was sought, and it could have another anisotropy.", "The finest k-mesh has 8,112 points. The directions' energies are summed on it by tetrahedra, which have no smearing but converge more slowly with the k-mesh. The density, the spin and orbital moments and the elements' shares have a Gaussian smearing of 0.1 eV. The PAW data and the cutoff, of 627 eV, are the defaults of the DFT code.", "The remaining notes are on the crystal's structure and ground state.", "The crystal's relaxation moved far from the starting structure.", "Another structure of this formula, one built by analogy with a form of Ir₂FeGa, in space group Fm-3m, lies 41 meV per atom below the crystal."]}, "run_times": {"this_property": ["r²SCAN single point (4 atoms, 1,014 k-points, spin-polarised): 22 s on 4 vCPUs (Intel Xeon).", "NumPy and SciPy, dipolar sum over the spin density: 2 s on 4 vCPUs (Intel Xeon).", "r²SCAN single point with force-theorem magnetic anisotropy, continued from the converged state (4 atoms, 1,014 k-points, 8,112-point k-mesh for the non-self-consistent bands, spin-polarised): 2.6 min on 4 vCPUs (Intel Xeon).", "Together these used 12 vCPU-minutes."]}}